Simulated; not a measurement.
{"formula": "Tl2BaS2", "space_group": "R-3m", "property": "band gap", "method": {"name": "HSE06, without phonons or spin–orbit coupling, but for the values that name the coupling", "program": "dft", "known_error": "In our tests on 56 compounds of Tl, Pb or Bi, HSE06 without spin–orbit coupling missed the measured gap by 0.5 eV on average, and was usually too wide."}, "notes": ["The change that spin–orbit coupling makes to the gap is from HSE06 made self-consistent with it.", "In our tests on 16 gaps under 4 eV, HSE06 with the coupling was 0.2 eV narrower than measured on average, and it can be 1 eV narrower in an ionic crystal.", "Coordinates of k are in the reciprocal axes of the conventional cell."], "structure": {"cell": {"a": 4.388, "c": 27.789}, "sites": [["Tl", "6c", 0, 0, 0.2102], ["Ba", "3a", 0, 0, 0], ["S", "6c", 0, 0, 0.3999]], "relaxed_in": "r²SCAN+rVV10", "starting_structure": "a calculated one from the Open Quantum Materials Database"}, "values": {"band_gap_eV": 2.27, "gap_type": "direct", "valence_top_at": "Γ", "conduction_bottom_at": "Γ", "least_direct_gap_eV": 2.27, "band_gap_with_spin_orbit_eV": 2.05, "least_direct_gap_with_spin_orbit_eV": 2.05}, "ground_state": {"method": "r²SCAN+rVV10", "program": "dft", "energy_above_hull_meV_per_atom": 4, "band_gap_eV": 1.93, "band_gap_with_spin_orbit_eV": 1.75, "magnetic_order": "none"}, "notes_on_the_results": {"notes": ["The conduction bands are as low at the zone-boundary point k = (0.5, 0, 0.5), to within 0.01 eV."]}, "run_times": {"this_property": ["HSE06 single point with band energies (5 atoms, 64 k-points, bands at 3 k-points): 16 s on 16 vCPUs (Intel Xeon).", "HSE06 single point (5 atoms, 32 k-points): 5 s on 16 vCPUs (Intel Xeon).", "HSE06+SOC single point (5 atoms, 32 k-points): 48 s on 16 vCPUs (Intel Xeon).", "Together these used 18 vCPU-minutes."]}}